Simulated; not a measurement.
{"formula": "TeO3", "space_group": "C2/m", "property": "band gap under pressure", "method": {"name": "r²SCAN+rVV10, from cells of slightly less and more volume with the shape and atoms relaxed, at 0 K", "program": "dft", "known_error": "In our tests of r²SCAN on nine mostly stiff crystals without moments, the gap's dE/d ln V was on average 1.0 eV from the measured one and its dE/dP 7 meV per GPa, though a soft crystal's error per GPa can be many times that."}, "notes": ["Its molecules, chains or layers are only weakly bound to one another, so the modulus, and any slope per GPa, is rough.", "The slopes leave out spin–orbit coupling, which can change them.", "The remaining notes are on the crystal's structure and ground state.", "The gap in r²SCAN+rVV10 is typically 20 to 30% too narrow, by our tests."], "caution": "Some of these results are doubtful; see the notes after them.", "structure": {"cell": {"a": 5.166, "b": 8.939, "c": 4.975, "beta": 109.62}, "sites": [["Te", "4g", 0, 0.1664, 0], ["O", "4i", 0.1961, 0, 0.2314], ["O", "8j", 0.2375, 0.1885, 0.7707]], "relaxed_in": "r²SCAN+rVV10", "starting_structure": "a calculated one from the Alexandria database"}, "values": {"gap_slope_with_pressure_meV_per_GPa": -10.6, "gap_slope_with_log_volume_eV": 0.37, "least_direct_gap_slope_with_log_volume_eV": 2.56, "hydrostatic_bulk_modulus_GPa": 34.5}, "ground_state": {"method": "r²SCAN+rVV10", "program": "dft", "energy_above_hull_meV_per_atom": 72, "band_gap_eV": 2.83, "band_gap_with_spin_orbit_eV": 2.83, "magnetic_order": "none"}, "notes_on_the_results": {"notes": ["With 2% less and more volume (steps of 0.02 in ln V), and the shape and atoms relaxed, the pressure changes by +0.78 and −0.60 GPa, which is a bulk modulus of 34.5 GPa. Each 1% of volume changes a by 0.07%, b by 0.08% and c by 0.76%, and the angles too.", "The r²SCAN+rVV10 gap changes by −8 meV when squeezed and by +6 meV when stretched, so dE/d ln V is 0.37 eV and dE/dP is −10.6 meV per GPa.", "The least direct gap changes by −54 meV when squeezed and by +48 meV when stretched, so its dE/d ln V is 2.56 eV and its dE/dP is −74.1 meV per GPa.", "A slope of under 1 eV in the volume is within the method's error, so even its sign is unsure.", "The remaining notes are on the crystal's structure and ground state.", "The crystal lies 72 meV per atom above another structure of this formula, a measured one (COD 7035629) in space group R-3c, whose strongest bonds, judged by their lengths, form a three-dimensional network."]}, "run_times": {"this_property": ["r²SCAN+rVV10 relaxation in a fixed cell, 7 runs (8 atoms, 392 k-points): from 5 s (1 step) to 13 s (5 steps) on 16 vCPUs (AMD EPYC), summing to 69 s.", "r²SCAN+rVV10 single point with band energies, 3 runs (8 atoms, bands at 85 k-points): from 5 s (96 k-points) to 6 s (100 k-points) on 4 vCPUs (AMD EPYC), summing to 16 s.", "Together these used 19 vCPU-minutes."]}}